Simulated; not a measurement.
{"fragment": "Mo((CH3)3CN)2Cl2", "formula": "MoC8H18N2Cl2", "covered_by": "NH*, 16 in the cell, or 9.1 a nm²", "face": "Mo(110)", "about": "Part of a network of reactions for the thermal atomic layer deposition of Mo on itself. The slab was cut from the crystal at rev-vdW-DF2's lattice (a = 3.149 Å), and is 6.7 Å thick, with its lowest 50% of atoms held. In rev-vdW-DF2's tests of this slab with Cl, CO and an adatom, a finer k-mesh than the energies' moved an energy of adsorption by up to 0.03 eV (1.5%), a wider cell (where the site was the same) by 0.02 eV (0.8%), and more held layers by 0.02 eV (0.9%), where the percentages are of those energies' mean size. ", "method": "Plane-wave PAW DFT in our DFT code. rev-vdW-DF2 made the structures and vibrations, from starts that learned potentials proposed, and r²SCAN+rVV10, optB88-vdW and RPBE are single points on those structures. optB88-vdW is close kin to rev-vdW-DF2, so their agreement shows little. RPBE has no dispersion, so it binds large fragments too weakly, to the slab and to each other. A star marks what is adsorbed. Energies are electronic, with no zero-point energy unless they say so. PET-MAD ran with D3 dispersion. The slab is Mo100, with its lowest 50 atoms held, in a cell of 1.75 nm² by 25 Å, with a dipole correction. Its k-mesh is 2×2 shifted for structures and 3×3 for energies, which are extrapolated from a Gaussian smearing of 0.2 eV. Each energy had a search for lower electronic states. rev-vdW-DF2's also tested for a magnet, and the other methods have spin only where it found one. In a bond or a structure the slab's atoms are marked (s) and the layer's (l), and z is from the slab's highest atom under the layer alone. Atoms count as bonded within 1.22 times the sum of their covalent radii plus 0.1 Å, and hollows of different stacking aren't told apart. Wavenumbers are with the slab held still, so by the reduced mass the stretch of a bond to one of its atoms is too low, by up to about half where that atom is much the lighter. The layer is held still too, so the stretch of a heavy atom's bond to one of its light atoms can be several times too low. The layer's copies are spectators, and whatever the equation names is added to them. Every structure has that same count, which stay whole on the slab but are arranged anew, and its energy is taken against the layer alone, as its own search arranged it, which needn't be the lowest way. What is added can squeeze the spectators into the rest of a small cell, which can cost more than on a wide face at this coverage. Only a metal atom that is added, bare or in a complex, may bond to spectators, and not if one of its ligands is their like. Any other bond to one counts as another species, and so as another step. Whether such a layer would form, or last at a process's temperature, isn't tested here.", "the_layer_alone_in_rev-vdW-DF2": {"copies_by_their_bonds": {"N to 3 Mo": 11, "N to 4 Mo": 5}}, "known_errors": ["Against 9 binding energies of H, O and small molecules on Ru, Rh and Ir, derived from measurements, the mean absolute error was 0.33 eV (29% of the mean size) in rev-vdW-DF2, 0.49 (43%) in r²SCAN+rVV10, 0.33 (29%) in optB88-vdW and 0.29 (25%) in RPBE. In rev-vdW-DF2, all of them were too strong. RPBE's error is mostly that of NH₃ and two alkanes, which it binds too weakly or not at all. In rev-vdW-DF2, 7 differences between them of over 0.2 eV (0.61 on average) were 25% off, and 100% had the right sign. So rev-vdW-DF2 missed our pass mark (0.2 eV and 25%, with differences under 50% off and 85% right in sign). Trends between faces are barely tested. No measured case had a halogen, a precursor or a large ligand, or was on Mo or a compound.", "In all 26 whole reactions that were checked against tabulated enthalpies (of metal halides, carbonyls and RuO₄), all four methods put the way from the gaseous precursor to the film too far uphill, by a mean 1.6 to 1.9 eV a molecule (47% to 57% of the mean size). Their spread doesn't show this error, and how it's shared among the steps is unknown.", "That check is of clean faces. Among spectators only two values were checked, water's binding among O on Ru and CO's barrier to burning among O on Rh (with 0.44 of a layer, against the measured 0.5), and the mean absolute error was 0.18 eV (20% of the mean size) in rev-vdW-DF2, 0.33 (37%) in r²SCAN+rVV10, 0.18 (21%) in optB88-vdW and 0.27 (30%) in RPBE. These are too few for a pass.", "A lower arrangement may exist. A fragment that is no step's reactant has seldom had such a start.", "Of 161 random states and tops on covered faces, a search twice as long from another seed found one lower by over 0.1 eV for 29 (18%), by 1.12 eV at most, and only a higher one for 25. It found one for 1 of the 2 that had none.", "In 14 random cases with no spin in the narrower cells, VASP's r²SCAN+rVV10 gave the saddles' heights over their two ends within 0.008 eV of this program's on average (1.0% of their mean size), and 0.04 eV at worst."], "search": "The learned potential PET-MAD relaxed 56 starts, and then 64 changes to the lowest. The starts brought the free molecule down onto the layer or into a hole in it, or took its poses from the clean face, so a lower form may lie behind a barrier. One more had DFT's state on the clean face, held while the spectators settled. Some were set aside, as it broke up (3 starts). Another learned potential relaxed the lowest again. DFT relaxed 5 of the proposed structures.", "reaction": "Mo((CH3)3CN)2Cl2(g) → Mo((CH3)3CN)2Cl2*", "its_energy_eV": {"covered": {"rev-vdW-DF2": -3.38, "r²SCAN+rVV10": -4.07, "optB88-vdW": -3.44, "RPBE": 0.5, "range": "4.57 eV, 160% of their mean size (0.69 eV without RPBE)", "signs": "differ, but only by RPBE's"}, "clean": {"rev-vdW-DF2": -5.53, "r²SCAN+rVV10": -6.12, "optB88-vdW": -5.54, "RPBE": -2.32}}, "rise_from_the_clean_face_eV": {"rev-vdW-DF2": 2.16, "r²SCAN+rVV10": 2.05, "optB88-vdW": 2.1, "RPBE": 2.82, "range": "0.77 eV, 34% of their mean size (0.11 eV without RPBE)", "signs": "agree"}, "entrance": "PET-MAD pressed the molecule through the layer onto the slab and lifted it off in several ways, and DFT relaxed only the highest point of the lowest one or two, with the height of its centre held and springs that keep its bonds from stretching far, which can raise it. A point whose layer then moved by over 0.8 Å is passed over, so the easiest way in may be lower. It lay 3.2 Å from the slab, and at -0.63 eV against the free molecule in rev-vdW-DF2. So no clear barrier over the gas was seen, but the potential may hide one further in. The layer moved by up to 0.4 Å in that relaxation, so a point further in may lie higher.", "in_rev-vdW-DF2": {"bonded": "Mo to 3 Mo; N to 1 Mo (×2); Cl to 3 Mo", "bonded_on_the_clean_face": "Mo to 3 Mo; N to 1 Mo (×2); Cl to 3 Mo (×2)", "bonds_to_the_slab_Å": {"Mo1–Mo(s)": [2.55, 2.69, 2.88], "N15–Mo(s)": [2.05], "N29–Mo(s)": [2.04], "Cl30–Mo(s)": [2.52, 2.56, 2.9]}, "own_bonds_Å": {"C2–C6": 1.53, "C6–C7": 1.54, "C6–C11": 1.54, "Mo1–N15": 1.94, "C6–N15": 1.49, "C16–C20": 1.54, "C20–C21": 1.54, "C20–C25": 1.53, "Mo1–N29": 1.94, "C20–N29": 1.49, "Mo1–Cl30": 2.68, "Mo1–Cl31": 2.43}, "bader_charge_e": -1.64, "bader_charges_e": {"Mo1": 1.21, "C2": -0.0, "C6": 0.35, "C7": 0.02, "C11": 0.01, "N15": -1.12, "C16": -0.01, "C20": 0.35, "C21": 0.01, "C25": 0.02, "N29": -1.12, "Cl30": -0.57, "Cl31": -0.65}, "work_function_eV": {"the_layer_alone": 3.08, "with_it": 3.37}, "wavenumbers_cm-1": "67 79 83 98 104 123 128 136 143 157 160 184 196 200 211 215 218 227 248 252 261 270 275 285 289 301 312 379 393 396 403 484 491 500 515 586 622 776 783 892 894 897 899 918 927 934 936 998 1002 1009 1011 1147 1154 1184 1187 1199 1200 1322 1327 1331 1335 1360 1367 1408 1410 1412 1422 1429 1431 1432 1437 1441 1447 1459 1461 2873 2927 2930 2932 2939 2946 2955 2985 2991 3000 3005 3011 3019 3032 3035 3054 3056 3058", "to_the_nearest_spectators_Å": ["H26–H(l) 1.92", "H13–H(l) 1.99", "H13–H(l) 2.13"], "structure_Å": "Mo1 0.00 0.00 2.08; C2 -0.66 -4.20 2.92; H3 -1.72 -4.02 2.72; H4 -0.20 -4.69 2.04; H5 -0.59 -4.92 3.76; C6 0.01 -2.88 3.28; C7 -0.73 -2.36 4.52; H8 -0.59 -3.08 5.34; H9 -0.36 -1.38 4.86; H10 -1.80 -2.25 4.33; C11 1.49 -3.10 3.64; H12 1.91 -2.20 4.11; H13 2.07 -3.32 2.74; H14 1.59 -3.93 4.36; N15 -0.04 -1.94 2.13; C16 1.53 0.70 4.63; H17 0.54 1.19 4.54; H18 1.99 1.06 5.57; H19 1.38 -0.38 4.73; C20 2.45 1.05 3.45; C21 2.71 2.56 3.50; H22 3.16 2.91 2.57; H23 1.77 3.11 3.65; H24 3.38 2.79 4.35; C25 3.76 0.27 3.61; H26 4.43 0.51 2.78; H27 4.25 0.54 4.56; H28 3.57 -0.81 3.60; N29 1.82 0.66 2.15; Cl30 -0.31 2.66 1.97; Cl31 -2.04 0.34 3.36; Mo(s) -0.73 0.81 -0.22; Mo(s) -0.04 -1.80 0.08; Mo(s) 1.95 0.80 0.12; Mo(s) -1.66 3.44 0.00; Mo(s) 1.09 3.32 -0.07; H(l) 6.11 -0.17 2.14; H(l) 2.11 -5.21 2.14; H(l) 3.97 -2.57 2.14"}, "doubts": ["Some of these results are doubtful; see the notes after them."], "notes_on_the_results": {"doubts": ["In rev-vdW-DF2 1 of 5 starts of Mo((CH3)3CN)2Cl2* on the clean face didn't stay as they were. The lowest of those became Mo((CH3)3CN)2Cl* + Cl*, 0.01 eV below the given state, which may be short-lived.", "On PET-MAD 58 of 112 starts of Mo((CH3)3CN)2Cl2* on the clean face broke up, so it may split as it lands. Its state is only the lowest that stayed whole."]}, "run_times": ["a search for a fragment's layers with the learned potential PET-MAD (158 atoms): 1,638 s on 16 vCPUs (AMD EPYC).", "anneals by molecular dynamics, and relaxations with a learned potential, and not DFT (132 atoms): 91 s on one shared H100.", "relaxations with a learned potential, and not DFT, 2 runs (132 to 163 atoms): 1 to 2 s each on one shared H100.", "rev-vdW-DF2 relaxation of a slab in our DFT code, 10 runs (132 to 163 atoms): 108 to 1,911 s each on 16 vCPUs (AMD EPYC, Intel Xeon).", "rev-vdW-DF2 single point on a slab in our DFT code, with a search for lower electronic states, 4 runs (132 atoms): 90 to 723 s each on 16 vCPUs (AMD EPYC).", "a search for a fragment's poses with the learned potential PET-MAD (131 atoms): 2,173 s on 16 vCPUs (AMD EPYC).", "a search for a fragment's poses among spectators with the learned potential PET-MAD (163 atoms): 2,045 s on 16 vCPUs (Intel Xeon).", "a search for spectators' places around a held fragment with the learned potential PET-MAD (163 atoms): 184 s on 16 vCPUs (AMD EPYC).", "r²SCAN+rVV10 single point on a slab in our DFT code, with a search for lower electronic states, 4 runs (132 to 163 atoms): 484 to 633 s each on 16 vCPUs (AMD EPYC, Intel Xeon).", "optB88-vdW single point on a slab in our DFT code, with a search for lower electronic states, 4 runs (132 to 163 atoms): 181 to 230 s each on 16 vCPUs (AMD EPYC, Intel Xeon).", "RPBE single point on a slab in our DFT code, with a search for lower electronic states, 4 runs (132 to 163 atoms): 127 to 272 s each on 16 vCPUs (AMD EPYC, Intel Xeon).", "a run of our DFT code that needed more memory, 3 runs (132 to 163 atoms): 253 to 473 s each on 16 vCPUs (AMD EPYC, Intel Xeon).", "rev-vdW-DF2 single point on a slab in our DFT code, with a search for lower electronic states, 3 runs (132 to 163 atoms): 389 to 445 s each on 32 vCPUs (AMD EPYC, Intel Xeon).", "rev-vdW-DF2 force constants of an adsorbate by finite differences in our DFT code, 6 runs (163 atoms): 1,529 to 4,945 s each on 16 vCPUs (AMD EPYC, Intel Xeon).", "rev-vdW-DF2 relaxation with a molecule's height held in our DFT code, with the learned potential PET-MAD choosing the steps, 2 runs (163 atoms): 849 to 938 s each on 16 vCPUs (AMD EPYC)."]}